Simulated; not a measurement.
{"formula": "YMgInS4", "space_group": "Imma", "property": "point defect", "of": {"defect": "In vacancy"}, "method": {"name": "HSE06 supercell at one k-point, with the atoms held where r²SCAN left them after a search in PBEsol, and corrected for its size", "program": "VASP 6.6.1, with our DFT code for the band gap and the permittivities, and pydefect 0.10.1 for the correction", "known_error": "This sort of defect wasn't checked systematically, but donors' levels deeper than 0.1 eV were 0.3 eV from measured ones on average, and anion vacancies' 0.5 eV; it binds localised holes less deeply than our study in r²SCAN, by up to 2 eV in the widest gaps."}, "notes": ["Charges from +3 to −3 were calculated, in a supercell of 56 atoms whose images lie 11.0 Å apart. There, at one mean-value k-point, away from Γ, VASP relaxed 43 defect structures with PBEsol, and then, with r²SCAN, the best at each charge that the defect held. A relaxation stops, often at its first step in the second functional, once it is predicted to gain under 4 meV more in the first or 8 meV in the second, and that gain is counted. One that runs out of steps may have up to 50 meV left. The size correction (after Kumagai and Oba) uses a static permittivity of 12.4 to 12.7 by axis.", "Only the nearest neighbours are listed, so longer bonds may be left out.", "The remaining notes are on the crystal's structure and ground state.", "The gap in r²SCAN is typically 20 to 30% too narrow, by our tests."], "caution": "Some of these results are doubtful; see the notes after them.", "structure": {"cell": {"a": 7.718, "b": 7.772, "c": 10.917}, "sites": [["Y", "4a", 0, 0, 0], ["Mg", "4c", 0.25, 0.25, 0.25], ["In", "4e", 0, 0.25, 0.6317], ["S", "8h", 0, 0.0213, 0.2485], ["S", "8i", 0.2446, 0.25, 0.0089]], "relaxed_in": "r²SCAN", "starting_structure": "a calculated one from the Alexandria database"}, "values": {"host_band_gap_eV": 1.72, "stable_charges": null, "transition_levels": [{"charges": "+3/+1", "above_valence_band_eV": 1.03, "below_conduction_band_eV": 0.69}, {"charges": "+1/-3", "above_valence_band_eV": null, "below_conduction_band_eV": null}]}, "ground_state": {"method": "r²SCAN", "program": "our DFT code", "energy_above_hull_meV_per_atom": 28, "magnetic_order": "none"}, "notes_on_the_results": {"notes": ["VASP then ran HSE06 on eight of the defect's structures and on the perfect cell, with the atoms held. Those are the states that were stable in r²SCAN or might become so, and the hybrid hasn't tested any other charge. The valence-band top is the perfect cell's highest level, moved by r²SCAN's step from its k-point to the true top, and the gap of 1.7 eV is HSE06's by our DFT code.", "A hybrid can put a charge's structures and spins in another order than r²SCAN does, and tends to favour bonds between anions. So any other one that r²SCAN had relaxed was to be repeated too, if by r²SCAN's differences of energy it would come within 0.2 eV of being stable in HSE06, or within 0.8 eV where it has more such bonds than r²SCAN's choice. That added one run, at a charge of +1, but that changes none of the stable states.", "The level (+3/+1) lies 1.03 eV above the valence-band top and 0.69 eV below the conduction-band bottom. It takes more than one electron at once (negative U), and there the charge +2 lies 0.51 eV higher by a hydrogen-like estimate.", "At a charge of −3, its 4 nearest S (at first 2.49 Å away) move about 0.1 Å outwards. At a charge of +1, one S atom nearby moves 2.6 Å, into the empty site, and then has 2 S at 2.08 Å. At a charge of +3, one S atom nearby moves 2.2 Å, into the empty site, and then has 2 S at 1.97 to 2.09 Å, while one other S atom moves 2.2 Å towards the site, and 4 atoms have between them formed 3 S–S bonds of 1.97 to 2.09 Å.", "At a charge of +3 at least one starting structure didn't settle, or rearranged the whole cell, and is left out. At a charge of −1 or above, the vacancy's holes can bond the anions around it in many ways. So further starting structures brought those anions together, or moved one towards the empty site. The most promising new structures, if any, were also relaxed in r²SCAN, and count where it finds them clearly lower. A still lower one isn't ruled out.", "Separate calculations, on this crystal or similar ones, suggest that, at a charge of −1 or −2, the vacancy may have a lower structure than this search found, in which an atom of another element has left its own site for the empty one. So the values that this is estimated to change most aren't given, and others may be off by some tenths of an eV. The other values and notes are for the structures that were found, which may persist behind a barrier that wasn't calculated."]}, "run_times": {"this_property": ["Our DFT code, r²SCAN single point (14 atoms, 3×3×3 k-mesh): 11 s on 4 vCPUs (Intel Xeon).", "Our DFT code, HSE06 single point (14 atoms, 48 k-points): 53 s on 16 vCPUs (Intel Xeon).", "Our DFT code, r²SCAN single point with band energies (14 atoms, 4×4×4 k-mesh, bands at 4 k-points): 18 s on 4 vCPUs (Intel Xeon).", "Our DFT code, r²SCAN DFPT Γ-point phonons, permittivity and Born charges with their ground state (14 atoms, 4×4×4 k-mesh, 5×5×5 k-mesh for the density and further k-points of its own for the field's response): 68 s on 16 vCPUs (AMD EPYC).", "pydefect, finite-size charge corrections, 63 runs: 2 to 5 s each on 4 vCPUs, summing to 2.5 min.", "Its runs, timed or not, include those on the perfect crystal, and the semilocal search for the defect's structures."]}}